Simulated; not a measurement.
{"formula": "V3Si", "space_group": "Pm-3n", "property": "the elastic constants, and the bulk, shear and Young's moduli", "method": {"name": "small strains, starting from the crystal as relaxed in revPBE+D3", "program": "our DFT code", "run_in": "revPBE+D3", "as_run": ["Our DFT code strained the relaxed crystal, in revPBE+D3."], "in_general": "The cell is strained slightly along each independent direction, its atoms are relaxed, and the elastic constants are read from the stresses, in the ground state's own method and magnetic order. The moduli are Hill's means for a dense polycrystal at 0 K. They say how a perfect crystal gives at first, and nothing of when it yields or breaks. Our DFT code, VASP or ABINIT gives the forces and stresses, and our own scripts fit the constants to them. Outside our DFT code they also relax the atoms, and they correct VASP's stress for its cutoff."}, "notes": ["Our DFT code strained the relaxed crystal, in revPBE+D3."], "values": {"bulk_modulus_in_GPa": 222, "shear_modulus_in_GPa": 68, "Young's_modulus_in_GPa": 186}, "structure": {"cell": {"a": 4.597}, "sites": [["V", "6c", 0.25, 0, 0.5], ["Si", "2a", 0, 0, 0]], "relaxed_in": "revPBE+D3", "starting_structure": "a measured one from the Crystallography Open Database"}, "notes_on_the_results": {"notes": ["Elastic constants in GPa (atoms relaxed under strains of about 2%): C₁₁ = 290, C₁₂ = 188, C₄₄ = 83.3.", "A polycrystal, by Hill's mean: bulk modulus 222 GPa, shear modulus 68.3 GPa, Young's modulus 186 GPa, Poisson's ratio 0.36."]}, "run_times": {"this_calculation": ["Our DFT code, revPBE+D3 relaxation in a fixed cell for the elastic constants, 2 runs (8 atoms, 15×15×15 k-mesh, 6 steps): 42 to 71 s each on 16 vCPUs."]}}